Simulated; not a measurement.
{"formula": "Sr2Hf3O8", "space_group": "C2/m", "property": "point defect", "of": {"defect": "Al on Hf's site", "site": ["Hf", "4h", 0, 0.2629, 0.5]}, "method": {"name": "HSE06 supercell at one k-point, with the atoms held where r²SCAN left them after a search in PBEsol, and corrected for its size", "program": "VASP 6.6.1, with our DFT code for the band gap and the permittivities, and pydefect 0.10.1 for the correction", "known_error": "Only two deep acceptors' levels were checked, which were 0.06 and 0.13 eV deeper than measured; it binds localised holes less deeply than our study in r²SCAN, by up to 2 eV in the widest gaps."}, "notes": ["This Al has no valence electron left to give once the defect's charge is −1, so at +1 the further holes are on the host's atoms. Only the nearest neighbours are listed, so longer bonds may be left out.", "The remaining notes are on the crystal's structure and ground state.", "The gap in r²SCAN is typically 20 to 30% too narrow, by our tests."], "caution": "Some of these results are doubtful; see the notes after them.", "structure": {"cell": {"a": 11.859, "b": 6.515, "c": 5.451, "beta": 110.71}, "sites": [["Sr", "4i", 0.2798, 0, 0.8409], ["Hf", "2a", 0, 0, 0], ["Hf", "4h", 0, 0.2629, 0.5], ["O", "4i", 0.0961, 0, 0.4071], ["O", "4i", 0.3969, 0, 0.5445], ["O", "8j", 0.1027, 0.2169, 0.8912]], "relaxed_in": "r²SCAN", "starting_structure": "a calculated one from the Alexandria database"}, "values": {"host_band_gap_eV": 5.95, "stable_charges": [2, 1, -1], "transition_levels": [{"charges": "+2/+1", "above_valence_band_eV": 0.6, "below_conduction_band_eV": 5.35}, {"charges": "+1/-1", "above_valence_band_eV": 1.11, "below_conduction_band_eV": 4.85}]}, "ground_state": {"method": "r²SCAN", "program": "our DFT code", "energy_above_hull_meV_per_atom": 69, "magnetic_order": "none"}, "notes_on_the_results": {"notes": ["Charges from +3 to −1 were calculated, in a supercell of 65 atoms whose images lie 9.9 Å apart. There, at one mean-value k-point, away from Γ, VASP relaxed 18 defect structures with PBEsol, and then, with r²SCAN, the best at each charge that the defect held. A relaxation stops, often at its first step in the second functional, once it is predicted to gain under 4 meV more in the first or 8 meV in the second, and that gain is counted. One that runs out of steps may have up to 50 meV left. The size correction (after Kumagai and Oba) uses a static permittivity of 9.4 to 17.6 by axis. Of two sites it is on the one that is lowest at a charge of −1, by 0.16 eV in PBEsol. Its other charges were started only there, and on another site its levels may differ.", "VASP then ran HSE06 on five of the defect's structures and on the perfect cell, with the atoms held. Those are the states that were stable in r²SCAN or might become so, and the hybrid hasn't tested any other charge. The valence-band top is the perfect cell's highest level, moved by r²SCAN's step from its k-point to the true top, and the gap of 6.0 eV is HSE06's by our DFT code. These values leave out spin–orbit coupling, which hardly changes the ground state's gap.", "As the Fermi level rises through the gap, the defect's charge goes from +2 to +1, then −1. (+2/+1) lies 0.60 eV above the valence-band top and 5.35 eV below the conduction-band bottom. (+1/−1) lies 1.11 eV above the valence-band top and 4.85 eV below the conduction-band bottom. It takes more than one electron at once (negative U), and there the charge 0 lies 0.26 eV higher.", "Counting from the valence-band top, the study from r²SCAN's energies, in the same gap, has (+3/+2) at 0.15 eV; (+2/0) unsettled at 0.69 eV; (0/−1) at 1.33 eV. That study's energy at a charge of 0 isn't plain r²SCAN's, whose self-interaction tends to spread a carrier. The trapped hole's energy is taken from its orbital, as calculated in the same structure without that carrier. Not all of that study's levels are settled.", "At a charge of −1, it has 4 O at 1.80 Å, where Hf had 6 O at 2.04 to 2.21 Å (of which 2 O are now 3.01 to 3.11 Å away), and lies 0.4 Å off the site. At a charge of +1, it has 6 O at 1.89 to 1.97 Å, where Hf had 6 O at 2.04 to 2.21 Å, and lies 0.4 Å off the site, and two O have formed a bond of 1.55 Å. At a charge of +2, with one unpaired electron and 87% of the atoms' spin on three O, it has 5 O at 1.80 to 1.88 Å, where Hf had 6 O at 2.04 to 2.21 Å (of which 1 O is now 2.81 Å away), and lies 0.6 Å off the site, and one O atom has moved 1.6 Å off its site, and two O have formed a bond of 1.41 Å.", "At a charge of +2, HSE06 leaves a force of 1.7 eV/Å, net of any in the perfect cell, on an atom, so that state might gain up to some tenths of an eV by relaxing. With self-interaction taken out, the study in r²SCAN traps a hole 1.33 eV from the valence-band top, at a charge of 0. Methods can differ by half an eV or more on such a carrier, even on one structure.", "In the study in r²SCAN, the last hole at a charge of +2 is bound hardly more deeply, if at all, than one that traps itself in the perfect crystal, which gains 0.79 eV with its self-interaction avoided. So it may belong or pass to the host, and that charge may not be stable. HSE06 often makes so wide a gap too narrow, by a few tenths of an eV or, in the widest, by over 2 eV, so levels may lie further from one edge or both than is given, and one just inside the true gap may be missed."]}, "run_times": {"this_property": ["Our DFT code, r²SCAN single point (13 atoms, 48 k-points): 8 s on 4 vCPUs (Intel Xeon 6975P-C).", "Our DFT code, HSE06 single point with band energies (13 atoms, 30 k-points, bands at 5 k-points): 40 s on 16 vCPUs (AMD EPYC).", "Our DFT code, r²SCAN single point with band energies (13 atoms, 135 k-points, bands at 4 k-points): 20 s on 4 vCPUs (Intel Xeon 6975P-C).", "Our DFT code, r²SCAN DFPT Γ-point phonons, permittivity and Born charges with their ground state (13 atoms, 48 k-points, further k-points of its own for the field's response): 5 s on one H100 GPU.", "pydefect, finite-size charge corrections, 31 runs: 1 to 3 s each on 4 vCPUs (AMD EPYC), summing to 73 s.", "Its runs, timed or not, include those on the perfect crystal, and the semilocal search for the defect's structures."]}}